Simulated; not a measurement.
{"formula": "Ti6WRh5", "space_group": "Cmmm", "property": "electric field gradients and quadrupole couplings", "method": {"name": "r²SCAN", "program": "dft", "known_error": "In our tests on 74 crystals, 83 quadrupole couplings of various elements lay typically 10% from the measured ones, and within 25% four times in five, though small ones can be far off."}, "notes": ["The gradients are for atoms at rest. Vzz is the tensor's principal value of largest size. A coupling is the size of eQVzz/h, for the isotope's tabulated quadrupole moment Q (Stone, IAEA, INDC(NDS)-0833, 2021). A site's number counts its element's sites in the structure's order.", "Spin–orbit coupling is left out, which can move the gradients at and beside W. In our tests it moved some heavy elements' by next to nothing, and Bi's in Bi₂Se₃ by over half.", "We haven't compared a gradient at W with measurement, so the known error doesn't cover it."], "caution": "Some of these results are doubtful; see the notes after them.", "values": {"sites": {"Ti1": {"Vzz_1e21_V_per_m2": -1.49, "asymmetry": 0.62, "Vzz_axis": "along a", "isotope": "49Ti", "quadrupole_coupling_size_MHz": 8.92, "highest_NQR_line_MHz": 1.83}, "Ti2": {"Vzz_1e21_V_per_m2": 0.81, "asymmetry": 0.64, "Vzz_axis": "along a", "isotope": "49Ti", "quadrupole_coupling_size_MHz": 4.86, "highest_NQR_line_MHz": 0.997}, "W": {"Vzz_1e21_V_per_m2": 0.7, "asymmetry": 0.61}, "Rh1": {"Vzz_1e21_V_per_m2": -6.26, "asymmetry": 0.0}, "Rh2": {"Vzz_1e21_V_per_m2": 3.33, "asymmetry": 0.0}, "Rh3": {"Vzz_1e21_V_per_m2": -0.34, "asymmetry": 0.99}}}, "structure": {"cell": {"a": 4.346, "b": 13.044, "c": 6.286}, "sites": [["Ti", "4k", 0, 0, 0.2483], ["Ti", "8n", 0, 0.3344, 0.2497], ["W", "2b", 0.5, 0, 0], ["Rh", "2c", 0.5, 0, 0.5], ["Rh", "4i", 0, 0.1698, 0], ["Rh", "4j", 0, 0.1666, 0.5]], "relaxed_in": "r²SCAN", "starting_structure": "a calculated one from the Alexandria database"}, "ground_state": {"method": "r²SCAN", "program": "dft", "energy_above_hull_meV_per_atom": 8, "magnetic_order": "none"}, "notes_on_the_results": {"notes": ["At Ti2, a coarser mesh of k-points changes the gradient by 5%.", "At W, Rh1, Rh2 and Rh3, a coarser mesh of k-points may change the gradient by up to a quarter, or by 0.04 × 10²¹ V/m² where it is small.", "Where the asymmetry is near 1, Vzz's sign and axis say little."]}, "run_times": {"this_property": ["r²SCAN single point with electric field gradients (12 atoms, 1,050 k-points): 20 s on 16 vCPUs (AMD EPYC).", "r²SCAN single point with electric field gradients (12 atoms, 480 k-points): 30 s on 4 vCPUs (AMD EPYC).", "Together these used 7.3 vCPU-minutes."]}}